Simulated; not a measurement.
{"formula": "Na5GaGe2", "space_group": "P2_1/m", "property": "Seebeck coefficient against doping and temperature", "of": {"carriers": "holes"}, "method": {"name": "Boltzmann equation at a constant relaxation time, on HSE06's bands with spin–orbit coupling, as our own script fitted them to its levels and r²SCAN's", "program": "The DFT code and BoltzTraP2 26.3.1", "known_error": "In our tests on 16 doped crystals with gaps under 1 eV in r²SCAN, it missed 66 measured coefficients by 20 μV/K in the median, and nine in ten by under 70. Our checks add no k-points between the lines that a note describes, so a value can occasionally be off by several times what they show, above all where many bands cross near an edge, as in a supercell."}, "notes": ["The undoped values hang on the gap, and the coefficient above all on the assumption that electrons and holes have the same relaxation time. At 300 K they hold only for a perfect crystal, since a real one's defects can outnumber so few carriers.", "Each mass is that of one parabolic band with as many holes and the same conductivity or Seebeck coefficient. Those are of the holes alone, and count the undoped crystal's own among them.", "The values without an axis are for grains of all orientations side by side. In so low a symmetry the axes are the conductivity's principal ones, which are found anew at each doping and temperature.", "While one sign of carrier conducts, the coefficient depends on how the relaxation time changes with energy, and not on its length. The second set of values has scattering in proportion to the density of states, which in doped crystals missed measurements by more, nearly always falling short, and sometimes had the wrong sign.", "Doping only moves the Fermi level in the static crystal's bands, which is crude at 10²¹ per cm³. Phonon drag and polarons are left out, and whether the crystal can be so doped or so heated isn't calculated."], "caution": "Some of these results are doubtful; see the notes after them.", "values": {"net_doping_per_cm3": [1e+18, 1e+19, 1e+20, 1e+21], "seebeck_coefficient_microvolt_per_K": {"300 K": [550, 354, 176, 76], "600 K": [-60, 439, 285, 132], "900 K": [-176, 23, 328, 166]}, "seebeck_coefficient_with_scattering_by_density_of_states_microvolt_per_K": {"300 K": [472, 288, 110, 19], "600 K": [-354, -191, 183, 67], "900 K": [-218, -267, -103, 104]}, "seebeck_coefficient_by_axis_microvolt_per_K": {"best conducting": {"300 K": [528, 331, 151, 85], "600 K": [-36, 478, 310, 143], "900 K": [-226, 85, 352, 176]}, "second": {"300 K": [582, 386, 203, 67], "600 K": [-61, 415, 257, 119], "900 K": [-164, 28, 307, 153]}, "third": {"300 K": [553, 358, 181, 66], "600 K": [-90, 400, 281, 120], "900 K": [-120, -72, 300, 157]}}, "conductivity_over_relaxation_time_1e18_per_ohm_m_s": {"300 K": [0.031, 0.3, 2.8, 21], "600 K": [0.095, 0.25, 2.4, 20], "900 K": [0.78, 0.58, 2.1, 18]}, "conductivity_over_relaxation_time_by_axis_1e18_per_ohm_m_s": {"best conducting": {"300 K": [0.046, 0.45, 3.8, 32], "600 K": [0.11, 0.32, 3.1, 31], "900 K": [0.91, 0.67, 3.0, 29]}, "second": {"300 K": [0.031, 0.31, 3.2, 20], "600 K": [0.1, 0.3, 2.7, 19], "900 K": [0.8, 0.6, 2.2, 17]}, "third": {"300 K": [0.015, 0.15, 1.4, 11], "600 K": [0.078, 0.13, 1.2, 9.9], "900 K": [0.64, 0.48, 1.1, 8.9]}}, "undoped_seebeck_coefficient_microvolt_per_K": {"300 K": -458, "600 K": -246, "900 K": -189}, "undoped_seebeck_coefficient_with_scattering_by_density_of_states_microvolt_per_K": {"300 K": -623, "600 K": -306, "900 K": -211}, "undoped_seebeck_coefficient_by_axis_microvolt_per_K": {"best conducting": {"300 K": null, "600 K": -292, "900 K": -236}, "second": {"300 K": -543, "600 K": -230, "900 K": -177}, "third": {"300 K": -440, "600 K": -200, "900 K": -135}}, "undoped_conductivity_over_relaxation_time_1e18_per_ohm_m_s": {"300 K": 0.0012, "600 K": 0.14, "900 K": 0.84}, "undoped_conductivity_over_relaxation_time_by_axis_1e18_per_ohm_m_s": {"best conducting": {"300 K": null, "600 K": 0.16, "900 K": 0.98}, "second": {"300 K": 0.0014, "600 K": 0.15, "900 K": 0.85}, "third": {"300 K": 0.00097, "600 K": 0.11, "900 K": 0.68}}, "undoped_carriers_of_each_sign_per_cm3": {"300 K": 5300000000000000.0, "600 K": 6.8e+17, "900 K": 5e+18}, "fermi_level_below_the_valence_band_top_eV": {"300 K": [-0.1, -0.04, 0.03, 0.17], "600 K": [-0.25, -0.15, -0.02, 0.14], "900 K": [-0.33, -0.27, -0.1, 0.11]}, "conductivity_mass_in_electron_masses": {"300 K": [0.92, 0.93, 1.0, 1.3], "600 K": [1.2, 1.2, 1.2, 1.4], "900 K": [1.4, 1.4, 1.4, 1.5]}, "seebeck_mass_in_electron_masses": {"300 K": [1.6, 1.6, 1.7, 2.6], "600 K": [2.0, 2.0, 2.1, 2.5], "900 K": [2.2, 2.2, 2.3, 2.4]}, "highest_power_factor_over_relaxation_time_1e10_W_per_m_K2_s": {"300 K": 12, "600 K": 34, "900 K": 51}, "doping_at_that_power_factor_per_cm3": {"300 K": 1e+21, "600 K": 1e+21, "900 K": 1e+21}, "seebeck_coefficient_at_that_power_factor_microvolt_per_K": {"300 K": 76, "600 K": 132, "900 K": 166}, "with_a_coefficient_of_at_least_100_microvolt_per_K": {"highest_power_factor_over_relaxation_time_1e10_W_per_m_K2_s": {"300 K": 10}, "doping_at_that_power_factor_per_cm3": {"300 K": 4e+20}, "seebeck_coefficient_at_that_power_factor_microvolt_per_K": {"300 K": 101}}, "gap_of_these_bands_eV": 0.38}, "structure": {"cell": {"a": 5.586, "b": 9.226, "c": 8.24, "beta": 98.03}, "sites": [["Na", "2e", 0.0665, 0.25, 0.4828], ["Na", "4f", 0.1808, 0.573, 0.8853], ["Na", "4f", 0.4052, 0.5768, 0.3108], ["Ga", "2e", 0.3101, 0.25, 0.0947], ["Ge", "2e", 0.07, 0.25, 0.8396], ["Ge", "2e", 0.5398, 0.25, 0.3548]], "relaxed_in": "r²SCAN", "starting_structure": "a calculated one from the Materials Project"}, "ground_state": {"method": "r²SCAN", "program": "dft", "energy_above_hull_meV_per_atom": 0, "magnetic_order": "none"}, "notes_on_the_results": {"notes": ["The bands are r²SCAN's, corrected by a fit to HSE06's own levels at 36 k-points. Near the edges the fit misses a point that is left out of it by about 7 meV, on average.", "The bands have a gap of 0.38 eV, against a gap of 0.41 eV in r²SCAN with spin–orbit coupling. HSE06 was made self-consistent on a thin k-mesh, which can widen a narrow gap by about 0.05 eV.", "Within 0.3 eV of their top, the valence bands have maxima at a point near k = (0.19, 0, 0.46) (2 valleys), at a point near k = (0.18, 0, 0.42) (2 valleys, 0.12 eV lower) and at a point near k = (0.15, 0.5, 0.4) (2 valleys, 0.18 eV lower). Here k is in the reciprocal axes of the conventional cell. Valleys with a barrier of under 15 meV between them count as one. Where two bands cross, the interpolation can make the crossing look like a valley.", "The sums count the calculated bands' states within 1.2 eV of the band edges, with BoltzTraP2's limit on the Fermi function's argument (fd._FD_XMAX) set to 60. For the second set, our script finds the mean squared velocity at each energy in bins of 0.005 meV, on up to eight randomly shifted k-meshes.", "BoltzTraP2 interpolated the bands from 1,659 k-points that symmetry leaves distinct, and misses further points near the edges by about 1 meV. The crystal's lattice planes lie up to 9.2 Å apart, so each k-point near a band edge was put on a line of 16 across the zone, at right angles to those planes. As a check, the sums were repeated with lines of half as many, and with a Fourier series that is smoother from one line to the next, each time with other random shifts. That changes the given tables of Seebeck coefficients and conductivities by 5% or less, with a coefficient's size taken as at least 86 μV/K and at most 500. Any that it changes by over 5%, or doesn't give, is null, as is an axis's coefficient wherever its conductivity is. So is any mass or power factor that rests on one, or itself changes by over 10%, or whose best doping isn't settled.", "The undoped crystal's own electrons and holes change the coefficient by 10 μV/K or more up to 10¹⁹ per cm³ at 600 K and up to 10²⁰ at 900 K, and the second set's often at heavier doping and lower temperature too. Those values, of which some even have their sign reversed, hang on the gap, and on giving electrons and holes the same relaxation time.", "The highest power factor is sought among the dopings of 10¹⁷ to 10²¹ per cm³ that give the coefficient the carriers' own sign, and leave the Fermi level within 0.5 eV of the gap. At 300, 600 and 900 K it is still rising at one of those limits. At 300 K its coefficient is under 100 μV/K in size, so the carriers' own conduction of heat would leave a poor thermoelectric.", "The remaining notes are on the crystal's structure and ground state.", "In r²SCAN, a gap as narrow as this crystal's is often half the real one, or less."]}, "run_times": {"this_property": ["r²SCAN+SOC single point with band energies, 10 runs (16 atoms, 48 k-points): from 14 s (bands at 22 k-points) to 70 s (bands at 64 k-points) on 16 vCPUs, summing to 6.8 min.", "Gaussian-process model of a hybrid's correction to the bands, 3 runs: 2 to 3 s each on 4 vCPUs (AMD EPYC), summing to 7 s.", "HSE06+SOC single point with band energies, 3 runs (16 atoms, 12 k-points, light settings): from 96 s (bands at 12 k-points) to 2.2 min (bands at 9 k-points) on 32 vCPUs (Intel Xeon), summing to 5.6 min.", "r²SCAN+SOC single point with band energies, 15 runs (16 atoms, 48 k-points): from 76 s to 6.7 min (both of those: bands at 87 k-points) on 16 vCPUs (Intel Xeon), summing to 45 min.", "BoltzTraP2, band interpolation and Boltzmann transport, 3 runs (16 atoms, 13 bands): from 44 s to 59 s (both of those: 1,659 irreducible k-points) on 4 vCPUs (AMD EPYC), summing to 2.7 min.", "BoltzTraP2, band interpolation and search for valleys (16 atoms, 13 bands, 361 irreducible k-points): 9 s on 4 vCPUs (AMD EPYC).", "Together these used 17 vCPU-hours."]}}